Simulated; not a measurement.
{"formula": "TaAs", "space_group": "I4_1md", "property": "dilute substitutional solute", "of": {"solute": "Si"}, "method": {"name": "r²SCAN supercell, relaxed in a fixed cell and corrected for its strain", "program": "our DFT code", "known_error": "In pure non-magnetic metals, plain r²SCAN missed 22 measured heats of solution by 0.13 eV on average and up to 0.5, 32 changes of volume by 0.6 Å³ and up to 3.8, with transition metals' the worst, and 18 bindings with a vacancy by 0.07 eV and up to 0.2, and all three heats at saturation were 0.3 to 0.7 eV too high; no compound was checked."}, "notes": ["One atom of Si took the place of one of As or Ta in a supercell of 48 atoms that repeats every 9.7 Å, and the atoms were relaxed in the fixed cell. Each of two unlike sites was calculated.", "No site between the atoms was calculated. Each relaxation kept its starting symmetry, so a lower form with less would have been missed. Zero-point motion and the entropy of vibrations are left out.", "The values leave out spin–orbit coupling."], "caution": "Some of these results are doubtful; see the notes after them.", "values": {"replaces": "As", "heat_of_solution_from_its_element_eV": -0.23, "chemical_potential_of_the_replaced_atom_for_that_heat_from_its_element_eV": -0.99, "heat_of_solution_at_saturation_eV": 0.7, "change_of_volume_Å3_per_solute_atom": -0.9}, "structure": {"cell": {"a": 3.442, "c": 11.713}, "sites": [["Ta", "4a", 0, 0, 0], ["As", "4a", 0, 0, 0.4174]], "relaxed_in": "r²SCAN", "starting_structure": "a calculated one from the Materials Project"}, "ground_state": {"method": "r²SCAN", "program": "our DFT code", "energy_above_hull_meV_per_atom": 0, "magnetic_order": "none"}, "notes_on_the_results": {"notes": ["Its heat of solution on As is −0.23 eV, counted from Si (space group Fd-3m), so dissolving it gives off heat. That is for the growth of the host that favours the solute most, with a chemical potential, counted from the element at 0 K, of −0.99 eV for As, in equilibrium with solid Ta₅As₄ from the Materials Project. It would be 3.12 eV on Ta, in the growth that favours each. At saturation the heat on As is 0.70 eV, with chemical potentials, counted from the elements at 0 K, of −0.37 eV for Si and −0.42 eV for As, in equilibrium with solid TaSiAs from the Materials Project and solid Ta₅Si₃ from the Materials Project. The higher that is, the less dissolves.", "Relaxing moves the nearest atoms: 6 Ta by 0.02 Å inwards on average. By the cell's stress and the host's bulk modulus, each atom of Si would shrink the crystal by 0.9 Å³, or 5% of a mean atom's volume. No moment was put on the solute.", "Only the neutral solute was calculated. The host's bands only touch or overlap slightly, so the real crystal may have a gap, and a charged solute may then cost less.", "The remaining notes are on the crystal's structure and ground state.", "Only estimates put some other structures of this formula higher, so one may still be lower. They rest partly on a stored DFT result in VASP's r²SCAN, shifted by a fit to the scale of our DFT code's r²SCAN, and partly on a structure that a learned potential relaxed, and DFT didn't.", "The ground state's bands, in r²SCAN, touch or overlap only slightly, and that functional can close a real gap."]}, "run_times": {"this_property": ["Choice of a supercell: 2 s on 16 vCPUs (Intel Xeon).", "Our DFT code, r²SCAN single point, 7 runs: from 14 s (4 atoms, 2,304 k-points) to 2.8 min (48 atoms, 192 k-points) on 16 vCPUs, summing to 8.3 min.", "Our DFT code, r²SCAN relaxation in a fixed cell, 4 runs (48 atoms, 3×3×3 k-mesh): from 47 s (4 steps) to 84 s (8 steps) on 16 vCPUs (AMD EPYC), summing to 3.8 min.", "Together these used 3.2 vCPU-hours.", "Its runs, timed or not, include those on the perfect crystal, but not any shared ones behind its elements' energies and its competing phases."]}}